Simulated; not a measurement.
{"formula": "ZnRuO4", "space_group": "P2/c", "property": "a calculation that gave no result", "of": {"calculation": "a search for hops corrected in HSE06", "settings": {"ion": "O", "by": "vacancy", "directions": 1}}, "method": {"name": "a search for hops corrected in HSE06, for the crystal as relaxed in r²SCAN", "program": "dft"}, "notes": ["The remaining notes are on the crystal's structure and ground state.", "r²SCAN can choose the wrong magnetic order, or give one to a crystal that really has none."], "caution": "The crystal's structure or ground state is in some doubt; see the notes after the results.", "structure": {"cell": {"a": 4.575, "b": 5.546, "c": 5.027, "beta": 92.31}, "sites": [["Zn", "2e", 0, 0.1709, 0.25], ["Ru", "2f", 0.5, 0.6625, 0.25], ["O", "4g", 0.2374, 0.1314, 0.6033], ["O", "4g", 0.2838, 0.3869, 0.0706]], "relaxed_in": "r²SCAN", "starting_structure": "a calculated one from the Open Quantum Materials Database"}, "ground_state": {"method": "r²SCAN", "program": "dft", "energy_above_hull_meV_per_atom": 45, "magnetic_order": "antiferromagnetic"}, "notes_on_the_results": {"notes": ["No barrier is given for O by vacancies, since HSE06's saddle wasn't reached in 10 steps. The search ran in the learned potential PET-OMat, in a supercell of 96 atoms that repeats every 10.7 Å, with the crystal's lattice held. The vacancy is made by removing O²⁻, against a uniform background charge. The lattice is r²SCAN's, and HSE06's own could give another barrier. r²SCAN by the DFT code ran first, and put the saddle that seems to limit the path at 0.62 eV above one form of the vacancy, which needn't be the lowest in r²SCAN, with no correction for the cell's size. That isn't HSE06's value. As the potential relaxes it in this supercell, without DFT, the vacancy is lowest at O1. It is 0.49 eV higher at O2. In HSE06, O1 is the lowest, and O2 is 0.01 eV higher. Energies are counted from the vacancy's lowest form, and the potential's values, in the same supercell, are in brackets. Those values and all of the potential's other figures below come from structures that the potential relaxed and DFT didn't. The vacancy's hops calculated in HSE06 are one from O1 to O1, of 2.77 Å along [201], with its saddle at −0.10 eV (0.22); one from O2 to O2, of 2.47 Å, at 0.23 eV (0.97); one from O1 to O2, of 2.74 Å, at 0.27 eV (0.98); one from O1 to O2, of 2.69 Å, at 0.34 eV (0.77); one from O2 to O2, of 2.62 Å in the ac plane, at 0.51 eV (1.22). DFT's steps broke off before they had settled the saddle at −0.10 eV, so that energy is only the last step's, and is no result. The potential's own energies, on structures that it relaxed and DFT didn't, give 0.97 eV in this supercell. Taken as they stand, DFT's give a path along c at 0.36 eV above the saddle that has sunk lowest. That figure comes from a run that broke down, so it is no result. In the supercell the potential has 0.97 eV for the saddle that limits its own easiest path, and on the same structures, with no atom moved, a second potential, MACE-MPA-0, has 0.41 eV.", "The remaining notes are on the crystal's structure and ground state.", "In its magnetic order, a distortion strains the crystal by up to 0.2% and shifts atoms by up to 0.01 Å, which is averaged out in the structure that is given.", "Without a U, the gap in r²SCAN of a compound with moments on an open d shell can be several times too narrow.", "The ground state leaves out spin–orbit coupling, which is strong on Ru, and can change or remove the moments, and with them the order and any gap."]}, "run_times": {"this_calculation": ["PBEsol+U single point, 6 runs (24 atoms, 12 k-points, spin-polarised): 9 to 15 s each on 4 vCPUs (AMD EPYC), summing to 71 s.", "PBEsol+U search for the lowest filling of the orbitals (24 atoms, 12 k-points, spin-polarised, light settings): 21 s on 4 vCPUs (AMD EPYC).", "HSE06 single point, 2 runs (24 atoms, 16 k-points, spin-polarised): 32 to 44 s each on 16 vCPUs (AMD EPYC).", "HSE06 single point, 41 runs (95 atoms, 4 k-points, spin-polarised, charged cell): 2.5 to 5.7 min each on 32 vCPUs (AMD EPYC), summing to 2.5 h.", "r²SCAN single point (24 atoms, 16 k-points, spin-polarised): 14 s on 4 vCPUs (AMD EPYC).", "r²SCAN single point, 35 runs (95 atoms, 4 k-points, spin-polarised, charged cell): 25 to 42 s each on 16 vCPUs (AMD EPYC), summing to 20 min.", "The learned potential PET-OMat, relaxations and nudged elastic bands for a vacancy's hops, then single points of the smaller cell in MACE-MPA-0 (95 atoms, at least 9 paths, minima and saddles relaxed again with 287 atoms): 7.0 min on 16 vCPUs (AMD EPYC).", "The learned potential PET-OMat, finite-difference Hessian to precondition DFT's steps, 7 runs (95 atoms): 52 to 91 s each on 4 vCPUs, summing to 7.5 min.", "Together these used 88 vCPU-hours."]}}